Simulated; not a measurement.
{"formula": "Rb3CuBr5", "space_group": "Ibam", "property": "refractive index and optical absorption", "method": {"name": "r²SCAN+rVV10 by independent particles, moved to HSE06's gap, without excitons, local fields, phonons or spin–orbit coupling", "program": "dft", "known_error": "We have no test on magnets, and in our tests on 54 other crystals with direct gaps over 1.2 eV, it missed the refractive index measured below the gap by 3% on average."}, "notes": ["The onsets share the error of HSE06's gap. In our tests on 44 magnetic insulators of 3d metals, HSE06 missed the measured gap, mostly an edge of absorption, by 0.7 eV on average, and was usually too wide.", "Coordinates of k are in the reciprocal axes of the conventional cell.", "The remaining notes are on the crystal's structure and ground state.", "Without a U, the gap in r²SCAN+rVV10 of a compound with moments on an open d shell can be several times too narrow.", "r²SCAN+rVV10 can choose the wrong magnetic order, or give one to a crystal that really has none."], "caution": "Some of these results are doubtful; see the notes after them.", "structure": {"cell": {"a": 8.845, "b": 9.152, "c": 14.975}, "sites": [["Rb", "4a", 0, 0, 0.25], ["Rb", "8j", 0.1608, 0.3444, 0], ["Cu", "4b", 0.5, 0, 0.25], ["Br", "4c", 0, 0, 0], ["Br", "16k", 0.1316, 0.3428, 0.3491]], "relaxed_in": "r²SCAN+rVV10", "starting_structure": "a calculated one from the Alexandria database"}, "values": {"refractive_index_at_long_wavelengths": 1.81, "electronic_permittivity": 3.27, "refractive_index_at_589_nm": 1.71, "refractive_index_at_589_nm_by_polarisation": {"along a": 1.59, "along b": 1.77, "along c": 1.83}, "birefringence_at_long_wavelengths": 0.073, "birefringence_at_589_nm": 0.243, "abbe_number": null, "onset_of_direct_absorption_at_1_per_μm_eV": 1.68, "onset_above_band_gap_eV": 0.08, "onset_of_direct_absorption_at_10_per_μm_eV": 2.22, "direct_absorption_at_589_nm_per_μm": 9.4, "efficiency_of_an_ideal_solar_cell_0.5_μm_thick_by_direct_absorption_percent": 26.0}, "ground_state": {"method": "r²SCAN+rVV10", "program": "dft", "energy_above_hull_meV_per_atom": 15, "magnetic_order": "ferromagnetic", "kind_of_order_is_decided_in_this_method": false}, "notes_on_the_results": {"notes": ["Every transition is moved up by 1.24 eV, which makes the least direct gap 1.64 eV, as in HSE06. The band gap in HSE06 is 1.60 eV, and without phonons nothing is absorbed between the two.", "The transition across r²SCAN+rVV10's least direct gap, at a point near k = (0.42, 0, 0), is forbidden or nearly so: its Kane energy 2|p|²/m is under 0.01 eV. No transition at that point up to 3.0 eV higher has a mean Kane energy of 1 eV.", "The polarisations' onsets lie close together: their spread, from where one reaches 1 per μm to where all do, is 0.04 eV.", "Up to 9 eV, the mean ε₂, smoothed by 0.1 eV, has 5 peaks, of which the lowest in energy and the most prominent are 1.5 at 2.0 eV, 0.89 at 2.9 eV, 1.4 at 4.6 eV and 1.0 at 5.5 eV.", "Light of 589 nm lies above the direct gap, so the index there is the real part of a complex one, which we haven't tested and which can change fast with the wavelength. The mean index doesn't rise from 656 nm to 486, where it is 1.95 and 1.64, so it has no Abbe number.", "Sunlight (AM1.5G) offers 25.4 mA/cm² above the band gap of 1.60 eV, of which a film 500 nm thick on a mirror, with no reflection at its front, absorbs 21.7. With only the radiative loss of a perfect absorber with that gap, a film's efficiency would be 26.0%. That is as uncertain as the absorption near the edge.", "The shift exceeds the gap that it corrects, so the strength of the absorption near the edge is uncertain. Where that absorption is strong, the index is uncertain too, even at long wavelengths. In a magnet one shift for all transitions is crude, and those within an ion's own shell, which colour many such crystals, are missing.", "The remaining notes are on the crystal's structure and ground state.", "The crystal's relaxation began in space group I4/mcm with 18 atoms in the primitive cell, and didn't keep that symmetry.", "The magnetic order is undecided, since the lowest states are too close to rank with confidence.", "The gap depends on the order: in r²SCAN+rVV10 and on the same k-points, another state, with opposed spins and no net moment, has a gap that is 0.07 eV wider."]}, "run_times": {"this_property": ["HSE06 single point with band energies (18 atoms, 16 k-points, bands at 7 k-points, spin-polarised): 37 s on 16 vCPUs (AMD EPYC).", "r²SCAN+rVV10 single point with independent-particle optics (18 atoms, 72 k-points, 36-point k-mesh for the optics, 186 bands, k·p interpolation between the k-points, spin-polarised): 44 s on 16 vCPUs (Intel Xeon).", "r²SCAN+rVV10 single point with independent-particle optics (18 atoms, 72 k-points, 1 k-point for the optics, 25 empty bands, spin-polarised): 89 s on 16 vCPUs (Intel Xeon).", "Together these used 45 vCPU-minutes."]}}